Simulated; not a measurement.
{"formula": "Ag6Mo10O33", "space_group": "P-1", "property": "relaxed structure and ground state", "method": {"name": "r²SCAN+D4", "program": "dft", "in_general": "The crystal is relaxed with density functional theory in a plane-wave PAW code, using r²SCAN+D4, with spin. That is r²SCAN, a meta-GGA functional, with the D4 correction for dispersion forces. DFT starts from a learned potential's guess (PET-MAD or PET-OMat) where that lies near the starting structure, and from the starting structure too where the guess goes far. A few collinear magnetic orders are tried wherever a moment survives, and the relaxation keeps the starting symmetry unless such an order lowers it. All this is at 0 K, for perfectly ordered crystals, without zero-point energy, spin–orbit coupling or a Hubbard U. D4 adds an attraction between pairs of atoms, whose strength goes by their elements, their numbers of neighbours and their estimated charges, and a term for triples. For many elements the pairs' strength can change abruptly with the number of neighbours, which put steps of up to 40 meV per atom in the energies of their measured crystals as we scaled the cells. Such steps turned up with Be, Na, Mg, K, Ca, Cr, Mn, Fe, Co, Ni, Rb, Sr, Tc, Ru, Pd, In, Sn, Cs, Ba, Eu, Re, Os, Tl and Pb, though seldom with some of them. Smaller ones, of up to about 7 meV per atom, also turned up with some of the other elements, most often Mo and W."}, "values": {"volume_Å3_per_atom": 13.1, "density_g_per_cm3": 5.52, "formation_energy_eV_per_atom": -1.766, "band_gap_eV": 1.98, "least_direct_gap_eV": 2.02, "magnetic_order": "none"}, "structure": {"cell": {"a": 7.506, "b": 8.104, "c": 11.226, "alpha": 83.81, "beta": 77.31, "gamma": 74.68}, "sites": [["Ag", "2i", 0.1584, 0.4819, 0.2097], ["Ag", "2i", 0.3469, 0.0176, 0.2477], ["Ag", "2i", 0.4926, 0.448, 0.7619], ["Mo", "2i", 0.0686, 0.7626, 0.5074], ["Mo", "2i", 0.1489, 0.2061, 0.9706], ["Mo", "2i", 0.181, -0.0006, 0.6847], ["Mo", "2i", 0.2924, 0.7962, 0.9835], ["Mo", "2i", 0.434, 0.2295, 0.4926], ["O", "1a", 0, 0, 0], ["O", "2i", 0.031, 0.0132, 0.3758], ["O", "2i", 0.0389, 0.6153, 0.6256], ["O", "2i", 0.0964, 0.1734, 0.775], ["O", "2i", 0.1079, 0.666, 0.0209], ["O", "2i", 0.1765, 0.2143, 0.1193], ["O", "2i", 0.1804, 0.6502, 0.3797], ["O", "2i", 0.1848, 0.1767, 0.5198], ["O", "2i", 0.2163, 0.8255, 0.788], ["O", "2i", 0.2553, 0.3574, 0.889], ["O", "2i", 0.2942, 0.8233, 0.5306], ["O", "2i", 0.3273, 0.8011, 0.1307], ["O", "2i", 0.3492, 0.0076, 0.9205], ["O", "2i", 0.3901, 0.3883, 0.5904], ["O", "2i", 0.4033, 0.3284, 0.352], ["O", "2i", 0.4423, 0.0169, 0.622], ["O", "2i", 0.4879, 0.6494, 0.9147]], "relaxed_in": "r²SCAN+D4", "starting_structure": "a calculated one from the Materials Project", "before_relaxation": {"space_group": "P-1", "cell": {"a": 7.667, "b": 8.442, "c": 11.47, "alpha": 82.43, "beta": 77.37, "gamma": 73.87}, "sites": [["Ag", "2i", 0.1618, 0.478, 0.2111], ["Ag", "2i", 0.3465, 0.0054, 0.2482], ["Ag", "2i", 0.4448, 0.4763, 0.7622], ["Mo", "2i", 0.0717, 0.7691, 0.51], ["Mo", "2i", 0.144, 0.1979, 0.9696], ["Mo", "2i", 0.1835, 0.0003, 0.6818], ["Mo", "2i", 0.2967, 0.7968, 0.9849], ["Mo", "2i", 0.4312, 0.2256, 0.4888], ["O", "1a", 0, 0, 0], ["O", "2i", 0.0312, 0.0079, 0.3786], ["O", "2i", 0.0375, 0.6272, 0.6323], ["O", "2i", 0.0976, 0.1676, 0.7729], ["O", "2i", 0.1128, 0.6703, 0.0242], ["O", "2i", 0.1725, 0.203, 0.1175], ["O", "2i", 0.1845, 0.6534, 0.3881], ["O", "2i", 0.1849, 0.1757, 0.5182], ["O", "2i", 0.2192, 0.8287, 0.7875], ["O", "2i", 0.2456, 0.3508, 0.8883], ["O", "2i", 0.2958, 0.826, 0.5342], ["O", "2i", 0.337, 0.7961, 0.1305], ["O", "2i", 0.3489, 0.0055, 0.9206], ["O", "2i", 0.39, 0.3751, 0.5887], ["O", "2i", 0.4022, 0.3348, 0.3491], ["O", "2i", 0.4461, 0.0126, 0.6207], ["O", "2i", 0.4904, 0.6521, 0.9153]]}}, "notes_on_the_results": {"notes": ["Relaxed Ag₆Mo₁₀O₃₃: space group P-1, 49 atoms in the primitive cell, 13.10 Å³ per atom, 5.52 g/cm³", "Neighbours: Ag1 has 7 O at 2.31 to 2.94 Å and 1 Ag at 2.91 Å [1 more O at 3.14 Å]. Ag2 has 5 O at 2.33 to 2.60 Å [1 more O at 3.05 Å]. Ag3 has 6 O at 2.26 to 2.59 Å and 1 Ag at 2.91 Å [distorted AgO₆ trigonal prism]. Mo1, Mo2 and Mo3 have 6 O (4 at 1.70 to 1.97 and 2 at 2.20 to 2.37 Å) [MoO₆ octahedron, uneven bonds, angles 72 to 107°]. Mo4 has 6 O (4 at 1.72 to 1.91 and 2 at 2.36 Å) [MoO₆ octahedron, uneven bonds, angles 74 to 104°]. Mo5 has 6 O (2 at 1.70 to 1.73 and 4 at 1.93 to 2.36 Å, the nearest two 107° apart) [MoO₆ octahedron, uneven bonds, angles 72 to 107°]. O1 has 4 Mo (2 at 2.20 and 2 at 2.36 Å). O2 has 3 Mo (1 at 1.89, 1 at 2.22 and 1 at 2.37 Å) and 1 Ag at 2.50 Å. O3, O10 and O14 have 1 Mo at 1.70 to 1.71 Å and 1 Ag at 2.26 to 2.36 Å (Mo–O–Ag 140 to 155°). O4 has 2 Mo at 1.72 and 2.37 Å (129° apart) and 1 Ag at 2.94 Å. O5 and O13 have 2 Mo at 1.90 to 1.93 Å (114 to 116° apart) and 1 Ag at 2.50 to 2.60 Å. O6, O7, O12 and O17 have 1 Mo at 1.71 to 1.74 Å and 2 Ag at 2.34 to 2.71 Å. O8 and O11 have 3 Mo (2 at 1.92 to 1.98 and 1 at 2.22 to 2.24 Å, the nearest two 149° apart). O9 has 2 Mo at 1.73 and 2.36 Å (132° apart). O15 has 1 Mo at 1.73 Å and 2 Ag at 2.31 and 2.67 Å. O16 has 3 Mo (1 at 1.97, 1 at 2.13 and 1 at 2.36 Å) and 1 Ag at 2.33 Å. The shortest Mo–Mo distance is 3.21 Å and Ag–Mo 3.58 Å.", "DFT ends in this structure both from the starting structure and from a learned potential's guess.", "Formation energy: −1.766 eV per atom, from fcc Ag (space group Fm-3m), bcc Mo (space group Im-3m) and O₂ molecules.", "Magnetism: no moments survive from a start with parallel spins.", "Band gap (r²SCAN+D4): 1.98 eV, indirect, from the zone-boundary point k = (0, 0.5, 0.5) to a point near k = (0.42, −0.25, 0.04). The least direct gap is 2.02 eV, at the zone-boundary point k = (0.5, 0, 0.5). Here k is in the reciprocal axes of the conventional cell."]}, "run_times": {"this_calculation": ["The learned potential PET-MAD, first guess at the structure, which DFT may not use (49 atoms): 22 s on 4 vCPUs (AMD EPYC).", "r²SCAN+D4 single point, 3 runs (49 atoms): from 17 s (18 k-points, spin-polarised) to 34 s (75 k-points) on 16 vCPUs, summing to 77 s.", "r²SCAN+D4 relaxation, 2 runs (49 atoms): 26 s (12 k-points, 9 steps) and 29 s (18 k-points, 8 steps) on 16 vCPUs (AMD EPYC).", "r²SCAN+D4 single point with band energies, 3 runs (49 atoms, 18 k-points): from 42 s (bands at 15 k-points) to 53 s (bands at 96 k-points) on 16 vCPUs, summing to 2.4 min.", "Together these used 75 vCPU-minutes."]}}